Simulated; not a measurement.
{"formula": "CaAgGaF6", "space_group": "P-31c", "property": "elastic stiffness", "method": {"name": "r²SCAN, from the stresses under strains of about 1% with the atoms relaxed, at 0 K", "program": "dft", "known_error": "In our tests of r²SCAN on semiconductors and insulators without moments, the bulk modulus was typically 6% from the measured one (167 crystals), and the shear modulus 4%, mostly too high (57)."}, "notes": ["The constants are the independent ones, in Voigt's notation, with x along a and y in the plane of a and b.", "The first three moduli are a polycrystal's, as Hill's means of Reuss's and Voigt's bounds, and they give the sound speeds and the Debye temperature. The hydrostatic bulk modulus is a single crystal's, in the limit of zero pressure. The minimum conductivity is Cahill's estimate of what vibrations alone would carry in the same solid fully disordered, at high temperature, and isn't the crystal's.", "An elastically stable crystal can still have unstable vibrations.", "The remaining notes are on the crystal's structure and ground state.", "r²SCAN puts Cu's and Ag's filled d levels too high, so such a compound's gap is typically 1 to 2 eV too narrow, and can close."], "caution": "Some of these results are doubtful; see the notes after them.", "values": {"bulk_modulus_GPa": 49.0, "shear_modulus_GPa": 14.7, "young_modulus_GPa": 40.1, "poisson_ratio": 0.36, "elastically_stable": true, "elastic_constants_GPa": {"C11": 108, "C12": 72.5, "C13": 36.3, "C33": 37.6, "C44": 13.2, "C15": 4.3}, "density_g_per_cm3": 4.23, "hydrostatic_bulk_modulus_GPa": 37.6, "bulk_modulus_bounds_GPa": [37.6, 60.4], "shear_modulus_bounds_GPa": [13.4, 16.0], "universal_anisotropy_index": 1.6, "bulk_over_shear_modulus": 3.33, "young_moduli_along_x_y_z_GPa": [50.3, 50.3, 23.0], "linear_compressibilities_along_x_y_z_per_TPa": [0.31, 0.31, 26.0], "longitudinal_sound_speed_km_per_s": 4.03, "transverse_sound_speed_km_per_s": 1.86, "mean_sound_speed_km_per_s": 2.1, "debye_temperature_K": 257, "minimum_lattice_thermal_conductivity_W_per_m_K": 0.73}, "structure": {"cell": {"a": 5.67, "c": 9.343}, "sites": [["Ag", "2b", 0, 0, 0], ["Ca", "2c", "1/3", "2/3", 0.25], ["Ga", "2d", "2/3", "1/3", 0.25], ["F", "12i", 0.048, 0.3937, 0.6379]], "relaxed_in": "r²SCAN", "starting_structure": "a calculated one from the Alexandria database"}, "ground_state": {"method": "r²SCAN", "program": "dft", "energy_above_hull_meV_per_atom": 54, "magnetic_order": "none"}, "notes_on_the_results": {"notes": ["The crystal is so anisotropic that its polycrystal's bulk modulus, and what follows from that, is only a rough guide."]}, "run_times": {"this_property": ["r²SCAN relaxation in a fixed cell for the elastic constants, 5 runs (18 atoms, 75 k-points): from 6 s (1 step) to 21 s (5 steps) on 16 vCPUs, summing to 65 s."]}}